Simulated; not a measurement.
{"formula": "MgV4O10", "space_group": "P-1", "property": "orbital make-up of the electronic states", "method": {"name": "r²SCAN+U (U = 1 eV on V), with Löwdin's projections of the states", "program": "our DFT code", "known_error": "In our tests on eleven compounds of Cr to Ni, VASP's U, which acts on other orbitals than our DFT code's, gave the d states 1 to 9 points more of the valence edge, in one made the lowest empty state another band's, and moved the d states' centre up by up to 0.4 eV and the anion's p down by up to 0.6 in the five where those were compared, while another choice of orbitals often changes a share by 10 to 60% of itself."}, "notes": ["Our DFT code projects the states on free atoms' orbitals, made orthogonal by Löwdin's method, and our own script averages over energy, so counts and shares are approximate.", "A shell's centre is the mean energy of the middle 80% of its filled states, over all its element's atoms, and its marks are the means around their 10% and 90% points. Its count includes its share of the bonds, so a formally empty shell has one too.", "What a shell has below the lowest energy that is counted, as in the 2s bands of N, O and F, is left out, so its count can be short.", "Energies are from the valence-band top, and states are counted down to −12 eV. A shell may have gaps between its marks, so its centre is a mean and needn't be a level. Weight in a distant band can pull a mark far out, and the centre too.", "The U lowers the filled states of the shell that it acts on and raises the empty ones, so these figures depend on its size.", "The shares of the highest filled and the lowest empty state are means over any states that are degenerate with them. Those within 0.3 eV can differ, since a flatter band nearby can outweigh that state.", "The rest of the states lies in shells that aren't named, such as most elements' outer s, or in no orbital, as between the atoms. Most metals' empty p shells aren't projected on, so their neighbours' counts and shares take in part of that weight.", "The remaining notes are on the crystal's structure and ground state.", "r²SCAN+U can choose the wrong magnetic order, or give one to a crystal that really has none.", "A U can give moments to a compound with one d electron that really has none, as it does the metal SrVO₃, and VO₂, whose ions really pair."], "caution": "The crystal's structure or ground state is in some doubt; see the notes after the results.", "values": {"filled_shells": {"V 3d": {"electrons_per_atom": 2.9, "centre_eV": -4.17, "lower_mark_eV": -5.8, "upper_mark_eV": -0.8}, "O 2p": {"electrons_per_atom": 4.8, "centre_eV": -3.79, "lower_mark_eV": -5.6, "upper_mark_eV": -2.0}}, "shares_within_0.3_eV_of_the_valence_band_top_percent": {"V 3d": 79, "O 2p": 19, "the rest": 2}, "shares_within_0.3_eV_of_the_conduction_band_bottom_percent": {"V 3d": 77, "O 2p": 19, "the rest": 4}, "shares_of_the_highest_filled_state_percent": {"V 3d": 73, "O 2p": 24, "the rest": 3}, "shares_of_the_lowest_empty_state_percent": {"V 3d": 79, "O 2p": 18, "the rest": 3}, "other_spins_edge_below_the_valence_band_top_eV": 1.55, "other_spins_edge_above_the_conduction_band_bottom_eV": 0.13, "top_and_bottom_have_opposite_spins": false}, "structure": {"cell": {"a": 4.971, "b": 6.514, "c": 6.553, "alpha": 79.54, "beta": 91.04, "gamma": 89.53}, "sites": [["Mg", "1a", 0, 0, 0], ["V", "2i", 0.422, 0.6943, 0.8363], ["V", "2i", 0.4422, 0.1993, 0.7034], ["O", "2i", 0.1085, 0.743, 0.8721], ["O", "2i", 0.1184, 0.161, 0.7216], ["O", "2i", 0.3962, 0.0352, 0.1776], ["O", "2i", 0.471, 0.7198, 0.5456], ["O", "2i", 0.4904, 0.3952, 0.8625]], "relaxed_in": "r²SCAN+U (U = 1 eV on V)", "starting_structure": "a calculated one from the Materials Project"}, "ground_state": {"method": "r²SCAN+U", "program": "our DFT code", "energy_above_hull_meV_per_atom": 74, "magnetic_order": "ferromagnetic", "kind_of_order_is_decided_in_this_method": false}, "notes_on_the_results": {"notes": ["The remaining notes are on the crystal's structure and ground state.", "Another structure of this formula, one from the Materials Project in space group P-1 too but with its atoms arranged differently, lies 54 meV per atom below the crystal.", "The magnetic order is undecided, since the lowest states are too close to rank with confidence.", "The gap depends on the order: in r²SCAN+U and on the same k-points, another state, with opposed spins and no net moment, has a gap that is 0.17 eV wider.", "The electrons with a U may settle in several states, and this is the lowest that a search found in this cell."]}, "run_times": {"this_property": ["Our DFT code, r²SCAN+U single point with density of states (15 atoms, 80 k-points, 891-point k-mesh for the density of states, spin-polarised): 75 s on 16 vCPUs (AMD EPYC)."]}}